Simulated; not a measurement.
{"material": "amorphous Ge₁₃Se₆₅Te₂₂", "nominal_atomic_percent": {"Ge": 13.0, "Se": 65.0, "Te": 22.0}, "how_its_cells_were_made": "A learned potential (a NEP) cooled 6 melts of about 100 atoms (starting temperature 1200 K) at 0.7 K/ps, under 0.3 GPa, and another, PET-MAD, annealed them. VASP, in r²SCAN+rVV10 without spin, then relaxed each glass's atoms and volume at 0 K. The melts were cooled under a load, which was chosen to bring six trial glasses near their measured densities. So fast a quench leaves more disorder than a real glass has, and the composition may really crystallise or unmix.", "cell": "Number 2 of 6. One cell's values scatter about the glass's.", "atoms_in_the_cell": {"Ge": 13, "Se": 65, "Te": 22}, "structure": {"method": "A learned potential's quench, last relaxed in r²SCAN+rVV10 by our DFT code.", "cubic_cell_side_angstrom": 14.758, "positions_angstrom": {"Ge": [[6.18, 10.42, 1.44], [9.63, 0.19, 8.72], [3.68, 2.78, 7.37], [8.86, 13.34, 5.41], [0.9, 11.91, 5.81], [1.7, 0.48, 5.65], [12.11, 12.53, 5.72], [14.6, 6.8, 10.77], [3.28, 9.31, 1.21], [4.65, 2.05, 3.95], [8.73, 8.63, 11.32], [0.59, 7.21, 2.08], [5.27, 3.56, 0.96]], "Se": [[3.81, 12.81, 14.16], [8.86, 7.99, 1.12], [8.79, 8.87, 8.96], [2.55, 10.21, 5.91], [10.66, 3.07, 5.66], [14.5, 5.07, 2.27], [0.86, 12.7, 3.54], [5.03, 8.16, 9.03], [3.89, 4.33, 9.12], [13.18, 13.34, 0.28], [8.85, 4.52, 5.84], [10.77, 8.39, 5.4], [1.99, 6.98, 11.78], [6.9, 12.36, 4.5], [3.89, 14.75, 4.85], [10.1, 14.19, 3.53], [14.25, 11.56, 12.06], [7.58, 6.48, 11.45], [3.32, 2.95, 2.21], [6.45, 10.68, 6.1], [14.62, 1.83, 0.53], [7.57, 10.41, 12.36], [4.99, 3.71, 5.59], [11.88, 8.16, 7.45], [6.14, 5.46, 2.13], [12.87, 5.89, 12.15], [1.39, 2.58, 6.68], [3.29, 12.49, 10.34], [8.83, 13.68, 10.52], [10.8, 1.77, 0.56], [1.37, 13.63, 7.34], [1.2, 10.29, 0.58], [6.04, 6.91, 7.25], [3.07, 0.21, 0.01], [8.35, 0.48, 6.75], [2.23, 14.53, 10.85], [12.57, 0.01, 6.47], [5.07, 9.36, 14.36], [9.51, 2.48, 9.49], [6.31, 10.63, 10.32], [11.94, 11.96, 11.69], [10.28, 7.02, 8.74], [11.7, 12.48, 3.37], [2.97, 7.09, 1.91], [0.1, 0.14, 3.93], [7.47, 8.91, 2.76], [11.95, 14.39, 8.68], [0.06, 13.47, 13.36], [6.94, 1.71, 3.35], [12.75, 2.01, 1.88], [7.46, 12.35, 0.99], [5.79, 1.47, 9.89], [6.69, 1.65, 1.02], [5.24, 6.92, 10.99], [4.26, 10.78, 2.81], [10.8, 8.37, 12.48], [13.74, 8.91, 10.1], [10.07, 11.78, 6.7], [13.62, 10.89, 6.5], [9.77, 4.21, 12.28], [4.77, 0.71, 7.87], [12.44, 4.73, 5.6], [0.21, 5.4, 8.83], [14.67, 8.69, 3.82], [14.66, 8.38, 0.12]], "Te": [[13.15, 3.42, 11.52], [1.12, 2.89, 11.85], [6.41, 3.85, 9.15], [0.64, 4.17, 14.5], [4.56, 7.43, 5.28], [8.99, 1.68, 11.88], [10.91, 10.63, 13.61], [3.71, 1.18, 12.46], [6.25, 13.12, 13.6], [5.03, 4.3, 13.31], [12.77, 4.12, 8.79], [0.18, 7.22, 5.94], [4.38, 11.49, 7.3], [2.43, 5.69, 5.43], [9.37, 4.53, 14.71], [2.45, 9.57, 11.51], [7.09, 6.28, 14.52], [5.96, 13.17, 10.14], [1.25, 9.51, 9.05], [11.64, 6.47, 3.86], [8.94, 5.53, 3.49], [11.36, 14.6, 13.61]]}}, "density": {"method": "The volume that VASP's r²SCAN+rVV10 gave after the learned potential's quench.", "known_error": "It was about 4% under the measured density in 32 chalcogenide glasses and films.", "g_per_cm3": 4.59}, "thermal_conductivity": {"method": "Calculated by the harmonic theory of Allen and Feldman, in r²SCAN+rVV10 without spin, by our plane-wave PAW DFT code. That relaxed the cell's atoms again at its volume, to 0.003 eV/Å, and found its force constants by perturbation theory, at 300 eV and Γ. They were interpolated to 4×4×4 wavevectors, with the long-ranged forces of the Born charges. A mode's diffusivity sums its couplings to the others by the heat flux, and we gave that sum's delta function a Gaussian's standard deviation of 0.34 meV, which is four spacings of the lower half of the modes. The modes have Bose–Einstein statistics, and the structure is frozen at every temperature. Anharmonicity, the long free paths of sound waves, any electrons' heat and a film's interfaces are left out.", "known_error": "It usually reads low, and it failed its check on changes. For about 35 chalcogenide glasses and films at room temperature, it gave a median of about 0.75 of the measured value, and 0.6 to 1.15 for eight in ten. Most bulk selenides read about 0.7, as did Ge₂Sb₂Te₅, the best-measured film, while one laboratory's films and two Te-rich glasses mostly read high. It followed the changes among bulk Ge–Ga–Se glasses, but among like tellurides it did worse than assuming none. Other temperatures are unchecked, and many such glasses soften or crystallise below 600 K.", "cautions": ["Some of these results are doubtful; see the notes after them."], "at_300_k_w_per_m_k": 0.121, "along_x_y_and_z_at_300_k_w_per_m_k": [0.125, 0.124, 0.113], "by_temperature_w_per_m_k": {"100 K": 0.113, "150 K": 0.117, "200 K": 0.119, "250 K": 0.12, "300 K": 0.121, "400 K": 0.121, "500 K": 0.121, "600 K": 0.122}, "notes_on_the_results": {"cautions": ["In this cell, some interpolated modes away from Γ are imaginary, and are left out."]}}, "dielectric_response": {"method": "Perturbation theory in r²SCAN+rVV10 by our DFT code, on one shifted k-point, with the ions' part from the harmonic modes at Γ. One soft mode can dominate that part in a cell.", "known_error": "These weren't checked against measurements, and defect levels in a quenched cell's gap can inflate them. In 99 chalcogenide cells the electronic constant was a median 6% above that of a method in VASP, and the static one 9%. In this cell, the program warned that the k-points may be too few for this response.", "electronic_dielectric_constant": 9.04, "static_dielectric_constant": 16.5, "mean_born_charges_e": {"Ge": 2.39, "Se": -0.78, "Te": 0.91}}, "run_times": ["r²SCAN+rVV10 relaxation, perturbation theory with a field and Allen–Feldman sums in our DFT code (100 atoms): 1,389 s on 16 vCPUs (AMD EPYC)."]}